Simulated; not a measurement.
{"formula": "RbTl2ZnBr5", "space_group": "I4/mcm", "property": "electric field gradients and quadrupole couplings", "method": {"name": "r²SCAN+rVV10", "program": "dft", "known_error": "In our tests on 74 crystals, 83 quadrupole couplings of various elements lay typically 10% from the measured ones, and within 25% four times in five, though small ones can be far off."}, "notes": ["The gradients are for atoms at rest. Vzz is the tensor's principal value of largest size. A coupling is the size of eQVzz/h, for the isotope's tabulated quadrupole moment Q (Stone, IAEA, INDC(NDS)-0833, 2021). A site's number counts its element's sites in the structure's order.", "Spin–orbit coupling is left out, which can move the gradients at and beside Tl. In our tests it moved some heavy elements' by next to nothing, and Bi's in Bi₂Se₃ by over half.", "We haven't compared a gradient at Tl with measurement, so the known error doesn't cover it.", "The remaining notes are on the crystal's structure and ground state.", "Without spin–orbit coupling, the gap in r²SCAN+rVV10 of a halide of Tl or Pb is typically about 10% too narrow.", "With spin–orbit coupling a gap in r²SCAN+rVV10 is usually too narrow, so it needn't be nearer the real one than the gap without."], "structure": {"cell": {"a": 8.674, "c": 15.08}, "sites": [["Rb", "4a", 0, 0, 0.25], ["Tl", "8h", 0.1533, 0.6533, 0], ["Zn", "4b", 0, 0.5, 0.25], ["Br", "4c", 0, 0, 0], ["Br", "16l", 0.1543, 0.6543, 0.3482]], "relaxed_in": "r²SCAN+rVV10", "starting_structure": "a calculated one from the Alexandria database"}, "values": {"sites": {"Rb": {"Vzz_1e21_V_per_m2": -0.26, "asymmetry": 0.0, "isotope": "87Rb", "quadrupole_coupling_size_MHz": 0.83, "highest_NQR_line_MHz": 0.415}, "Tl": {"Vzz_1e21_V_per_m2": -9.49, "asymmetry": 0.27}, "Zn": {"Vzz_1e21_V_per_m2": -1.18, "asymmetry": 0.0, "isotope": "67Zn", "quadrupole_coupling_size_MHz": 3.48, "highest_NQR_line_MHz": 1.04}, "Br1": {"Vzz_1e21_V_per_m2": -7.22, "asymmetry": 0.0, "Vzz_axis": "along c", "isotope": "79Br", "quadrupole_coupling_size_MHz": 53.9, "highest_NQR_line_MHz": 27.0}, "Br2": {"Vzz_1e21_V_per_m2": 23.0, "asymmetry": 0.03, "Vzz_axis": "towards a neighbouring Zn", "isotope": "79Br", "quadrupole_coupling_size_MHz": 172, "highest_NQR_line_MHz": 86.0}}}, "ground_state": {"method": "r²SCAN+rVV10", "program": "dft", "energy_above_hull_meV_per_atom": 0, "magnetic_order": "none"}, "notes_on_the_results": {"notes": ["By Löwdin's projections, Br1's p orbital along the axis of Vzz holds 1.92 electrons, and the two across it 1.78 each on average; Br2's p orbital along the axis of Vzz holds 1.75 electrons, and the two across it 1.90 each on average. These counts move charge from anions to cations, so they compare only between sites with like neighbours, and to about 0.03 electron. In our tests an imbalance of under 0.2 electron followed the gradient poorly."]}, "run_times": {"this_property": ["r²SCAN+rVV10 single point with electric field gradients (18 atoms, 75 k-points): 22 s on 4 vCPUs (AMD EPYC).", "r²SCAN+rVV10 single point (18 atoms, 75 k-points): 21 s on 4 vCPUs (AMD EPYC).", "Together these used 2.9 vCPU-minutes."]}}